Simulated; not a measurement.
{"material": "amorphous Al₂Hf₂O₇ on GaN", "family": "amorphous insulators on GaN and silicon carbide", "design": {"channel": "GaN", "host": "Hf", "guest": "Al", "share": 0.5, "nitrogen": 0}, "what": "one periodic stack of amorphous Al₂Hf₂O₇ and GaN(0001), with two interfaces", "formula": "Al20Ga120Hf20H18N120O79", "method": "Quenched from the melt with the learned potential PET-MAD, and partly relaxed in r²SCAN with the channel's inner planes held. The barriers use this stack's line-up, HSE06 edges for the channel, and dielectric-dependent PBE0 edges for the vibrating glass. The channel is two mirrored halves, whose backs are capped with hydrogen and face each other across a gap.", "check_against_measurements": {"summary": "Barriers for holes were compared with 18 photoemission values from three groups, mostly of simple oxides on GaN. A change of insulator within one group's values was 0.63 eV off, against 1.03 eV for predicting no change, but among the metal oxides alone it was hardly better than predicting no change. Barriers for electrons failed the same check (1.6 eV off, no better than no change), and oxynitrides, the interface's own dipole and the other properties are unchecked.", "properties": {"barrier for holes": {"bar": "missed, with an error in a change of 0.63 eV, where 0.5 was allowed and predicting no change gives 1.03", "least_change_taken_as_resolved": "0.65 eV"}}, "failed": {"barrier for electrons": "an error in a change of 1.63 eV, against a bar of 0.50 and 1.60 for predicting no change"}}, "known_limit": "Against 12 measured cases on GaN and SiC, ten of this method's conduction edges were within about 0.8 eV, as often high as low. MgO's was about 3 eV too low, and that of an oxide of Al and Ti 1.5 eV too high. So a change in the barrier for electrons between insulators was no better than predicting none.", "caveats": ["By our own rule, a cell is partly crystallised if its cations' strongest Bragg peak is over half a perfect crystal's. Glassy ones have 0.15 to 0.4 of it, and some lie between.", "The hybrid's gaps of these glasses can miss those of real films by about 2 eV either way. Silica's is 9.9 eV against a measured 8.9 (Afanas'ev and Stesmans, 2000), and MgO's barriers on GaN are 2.3 eV for holes and 0.1 for electrons, against a measured 1.2 and 2.8 (Supardan and colleagues, 2019)."], "against_photoemission": "This very pair wasn't compared. In the check's Al₂O₃ on GaN, the insulator's conduction edge over the channel's valence edge is 0.13 eV above the median of 3 series of measurements (whose values span 0.8 eV), and the barrier for holes is within 0.1 eV of the median of 2 series of measurements (whose values span 0.8 eV). In the check's Al₀.₆₄Ti₀.₃₆O₁.₆₈ on GaN, the insulator's conduction edge over the channel's valence edge is 1.55 eV above one group's measured value, and the barrier for holes is 0.66 eV above one group's measured value. In the check's HfO₂ on GaN, the barrier for holes is 0.31 eV above the median of 2 series of measurements (whose values span 1.3 eV). This design may miss by another amount.", "quench_ps": 13.8, "partly_crystallised": false, "strongest_bragg_peak_of_the_cations": 0.191, "barriers_ev": {"electrons": 2.416, "holes": 1.072}, "r2scan_gap_at_one_k_point_ev": 2.319, "largest_force_left_ev_angstrom": 0.094, "structure_from_learned_potential": {"lattice_angstrom": [[9.567, 5.524, 0.0], [-9.567, 5.524, 0.0], [0.0, 0.0, 43.73]], "sites_fractional": [["Ga", 0.9933, 0.4984, 0.6426], ["Ga", 0.1688, 0.8331, 0.6406], ["Ga", 0.9973, 0.9976, 0.6433], ["Ga", 0.1668, 0.3323, 0.6403], ["Ga", 0.3346, 0.668, 0.6396], ["Ga", 0.3352, 0.1675, 0.6386], ["Ga", 0.5006, 0.5022, 0.6427], ["Ga", 0.6611, 0.831, 0.6437], ["Ga", 0.5015, 0.0026, 0.64], ["Ga", 0.6644, 0.3374, 0.6364], ["Ga", 0.8345, 0.6706, 0.6429], ["Ga", 0.8335, 0.1658, 0.6417], ["N", 0.1621, 0.6615, 0.6269], ["N", 0.3355, 0.0003, 0.6257], ["N", 0.1631, 0.1627, 0.6271], ["N", 0.3329, 0.4988, 0.6269], ["N", 0.5027, 0.838, 0.6258], ["N", 0.4971, 0.3382, 0.6245], ["N", 0.667, 0.6688, 0.6284], ["N", 0.8312, 0.9972, 0.628], ["N", 0.6696, 0.169, 0.6265], ["N", 0.8338, 0.5062, 0.6262], ["N", 0.0011, 0.8349, 0.628], ["N", 0.999, 0.3333, 0.628], ["Ga", 0.1657, 0.6655, 0.5823], ["Ga", 0.3337, 0.9997, 0.5815], ["Ga", 0.1654, 0.1654, 0.5822], ["Ga", 0.3338, 0.4997, 0.5822], ["Ga", 0.5013, 0.8342, 0.5818], ["Ga", 0.4991, 0.3346, 0.5809], ["Ga", 0.6666, 0.667, 0.583], ["Ga", 0.8329, 0.999, 0.5829], ["Ga", 0.6672, 0.1661, 0.5817], ["Ga", 0.8347, 0.5022, 0.5818], ["Ga", 0.9998, 0.8336, 0.5827], ["Ga", 0.9997, 0.3336, 0.5825], ["N", 0.0, 0.5, 0.5676], ["N", 0.1667, 0.8333, 0.5676], ["N", 0.0, 0.0, 0.5676], ["N", 0.1667, 0.3333, 0.5676], ["N", 0.3333, 0.6667, 0.5676], ["N", 0.3333, 0.1667, 0.5676], ["N", 0.5, 0.5, 0.5676], ["N", 0.6667, 0.8333, 0.5676], ["N", 0.5, 0.0, 0.5676], ["N", 0.6667, 0.3333, 0.5676], ["N", 0.8333, 0.6667, 0.5676], ["N", 0.8333, 0.1667, 0.5676], ["Ga", 0.0, 0.5, 0.5228], ["Ga", 0.1667, 0.8333, 0.5228], ["Ga", 0.0, 0.0, 0.5228], ["Ga", 0.1667, 0.3333, 0.5228], ["Ga", 0.3333, 0.6667, 0.5228], ["Ga", 0.3333, 0.1667, 0.5228], ["Ga", 0.5, 0.5, 0.5228], ["Ga", 0.6667, 0.8333, 0.5228], ["Ga", 0.5, 0.0, 0.5228], ["Ga", 0.6667, 0.3333, 0.5228], ["Ga", 0.8333, 0.6667, 0.5228], ["Ga", 0.8333, 0.1667, 0.5228], ["N", 0.1667, 0.6667, 0.5082], ["N", 0.3333, 1.0, 0.5082], ["N", 0.1667, 0.1667, 0.5082], ["N", 0.3333, 0.5, 0.5082], ["N", 0.5, 0.8333, 0.5082], ["N", 0.5, 0.3333, 0.5082], ["N", 0.6667, 0.6667, 0.5082], ["N", 0.8333, 1.0, 0.5082], ["N", 0.6667, 0.1667, 0.5082], ["N", 0.8333, 0.5, 0.5082], ["N", 0.0, 0.8333, 0.5082], ["N", 1.0, 0.3333, 0.5082], ["Ga", 0.1667, 0.6667, 0.4634], ["Ga", 0.3333, 1.0, 0.4634], ["Ga", 0.1667, 0.1667, 0.4634], ["Ga", 0.3333, 0.5, 0.4634], ["Ga", 0.5, 0.8333, 0.4634], ["Ga", 0.5, 0.3333, 0.4634], ["Ga", 0.6667, 0.6667, 0.4634], ["Ga", 0.8333, 1.0, 0.4634], ["Ga", 0.6667, 0.1667, 0.4634], ["Ga", 0.8333, 0.5, 0.4634], ["Ga", 0.0, 0.8333, 0.4634], ["Ga", 1.0, 0.3333, 0.4634], ["N", 0.0, 0.5, 0.4488], ["N", 0.1667, 0.8333, 0.4488], ["N", 0.0, 0.0, 0.4488], ["N", 0.1667, 0.3333, 0.4488], ["N", 0.3333, 0.6667, 0.4488], ["N", 0.3333, 0.1667, 0.4488], ["N", 0.5, 0.5, 0.4488], ["N", 0.6667, 0.8333, 0.4488], ["N", 0.5, 0.0, 0.4488], ["N", 0.6667, 0.3333, 0.4488], ["N", 0.8333, 0.6667, 0.4488], ["N", 0.8333, 0.1667, 0.4488], ["Ga", 0.0, 0.5, 0.404], ["Ga", 0.1667, 0.8333, 0.404], ["Ga", 0.0, 0.0, 0.404], ["Ga", 0.1667, 0.3333, 0.404], ["Ga", 0.3333, 0.6667, 0.404], ["Ga", 0.3333, 0.1667, 0.404], ["Ga", 0.5, 0.5, 0.404], ["Ga", 0.6667, 0.8333, 0.404], ["Ga", 0.5, 0.0, 0.404], ["Ga", 0.6667, 0.3333, 0.404], ["Ga", 0.8333, 0.6667, 0.404], ["Ga", 0.8333, 0.1667, 0.404], ["N", 0.1667, 0.6667, 0.3894], ["N", 0.3333, 1.0, 0.3894], ["N", 0.1667, 0.1667, 0.3894], ["N", 0.3333, 0.5, 0.3894], ["N", 0.5, 0.8333, 0.3894], ["N", 0.5, 0.3333, 0.3894], ["N", 0.6667, 0.6667, 0.3894], ["N", 0.8333, 1.0, 0.3894], ["N", 0.6667, 0.1667, 0.3894], ["N", 0.8333, 0.5, 0.3894], ["N", 0.0, 0.8333, 0.3894], ["N", 1.0, 0.3333, 0.3894], ["H", 0.3333, 1.0, 0.3661], ["H", 0.1667, 0.1667, 0.3661], ["H", 0.3333, 0.5, 0.3661], ["H", 0.5, 0.8333, 0.3661], ["H", 0.6667, 0.6667, 0.3661], ["H", 0.6667, 0.1667, 0.3661], ["H", 0.8333, 0.5, 0.3661], ["H", 0.0, 0.8333, 0.3661], ["H", 1.0, 0.3333, 0.3661], ["Ga", 0.9968, 0.495, 0.9961], ["Ga", 0.165, 0.8291, 0.0028], ["Ga", 0.9997, 0.9979, 0.0002], ["Ga", 0.1641, 0.3322, 0.0013], ["Ga", 0.3326, 0.6632, 0.0013], ["Ga", 0.3279, 0.1678, 0.9981], ["Ga", 0.5019, 0.4976, 0.9998], ["Ga", 0.671, 0.8341, 0.9995], ["Ga", 0.4958, 0.9944, 0.0014], ["Ga", 0.6677, 0.3267, 0.9993], ["Ga", 0.8304, 0.6636, 0.999], ["Ga", 0.8282, 0.1582, 0.999], ["N", 0.1618, 0.6589, 0.015], ["N", 0.3307, 0.0022, 0.0143], ["N", 0.1644, 0.1653, 0.0148], ["N", 0.3356, 0.4973, 0.0148], ["N", 0.5012, 0.8291, 0.0148], ["N", 0.5001, 0.3292, 0.0136], ["N", 0.6666, 0.6645, 0.0146], ["N", 0.8348, 0.998, 0.0154], ["N", 0.6642, 0.1614, 0.0149], ["N", 0.833, 0.4976, 0.0126], ["N", 0.9962, 0.829, 0.0147], ["N", 0.9933, 0.3295, 0.0136], ["Ga", 0.1653, 0.6645, 0.0594], ["Ga", 0.3335, 0.0014, 0.0593], ["Ga", 0.1667, 0.1663, 0.0594], ["Ga", 0.3343, 0.4997, 0.0595], ["Ga", 0.5008, 0.8328, 0.0594], ["Ga", 0.5001, 0.3325, 0.0587], ["Ga", 0.6669, 0.6666, 0.0592], ["Ga", 0.8335, 1.0, 0.0594], ["Ga", 0.667, 0.1662, 0.0593], ["Ga", 0.8341, 0.5, 0.0584], ["Ga", 0.9988, 0.8328, 0.0594], ["Ga", 0.9984, 0.3331, 0.0586], ["N", 0.0, 0.5, 0.074], ["N", 0.1667, 0.8333, 0.074], ["N", 0.0, 0.0, 0.074], ["N", 0.1667, 0.3333, 0.074], ["N", 0.3333, 0.6667, 0.074], ["N", 0.3333, 0.1667, 0.074], ["N", 0.5, 0.5, 0.074], ["N", 0.6667, 0.8333, 0.074], ["N", 0.5, 0.0, 0.074], ["N", 0.6667, 0.3333, 0.074], ["N", 0.8333, 0.6667, 0.074], ["N", 0.8333, 0.1667, 0.074], ["Ga", 0.0, 0.5, 0.1188], ["Ga", 0.1667, 0.8333, 0.1188], ["Ga", 0.0, 0.0, 0.1188], ["Ga", 0.1667, 0.3333, 0.1188], ["Ga", 0.3333, 0.6667, 0.1188], ["Ga", 0.3333, 0.1667, 0.1188], ["Ga", 0.5, 0.5, 0.1188], ["Ga", 0.6667, 0.8333, 0.1188], ["Ga", 0.5, 0.0, 0.1188], ["Ga", 0.6667, 0.3333, 0.1188], ["Ga", 0.8333, 0.6667, 0.1188], ["Ga", 0.8333, 0.1667, 0.1188], ["N", 0.1667, 0.6667, 0.1334], ["N", 0.3333, 1.0, 0.1334], ["N", 0.1667, 0.1667, 0.1334], ["N", 0.3333, 0.5, 0.1334], ["N", 0.5, 0.8333, 0.1334], ["N", 0.5, 0.3333, 0.1334], ["N", 0.6667, 0.6667, 0.1334], ["N", 0.8333, 1.0, 0.1334], ["N", 0.6667, 0.1667, 0.1334], ["N", 0.8333, 0.5, 0.1334], ["N", 0.0, 0.8333, 0.1334], ["N", 1.0, 0.3333, 0.1334], ["Ga", 0.1667, 0.6667, 0.1782], ["Ga", 0.3333, 1.0, 0.1782], ["Ga", 0.1667, 0.1667, 0.1782], ["Ga", 0.3333, 0.5, 0.1782], ["Ga", 0.5, 0.8333, 0.1782], ["Ga", 0.5, 0.3333, 0.1782], ["Ga", 0.6667, 0.6667, 0.1782], ["Ga", 0.8333, 1.0, 0.1782], ["Ga", 0.6667, 0.1667, 0.1782], ["Ga", 0.8333, 0.5, 0.1782], ["Ga", 0.0, 0.8333, 0.1782], ["Ga", 1.0, 0.3333, 0.1782], ["N", 0.0, 0.5, 0.1928], ["N", 0.1667, 0.8333, 0.1928], ["N", 0.0, 0.0, 0.1928], ["N", 0.1667, 0.3333, 0.1928], ["N", 0.3333, 0.6667, 0.1928], ["N", 0.3333, 0.1667, 0.1928], ["N", 0.5, 0.5, 0.1928], ["N", 0.6667, 0.8333, 0.1928], ["N", 0.5, 0.0, 0.1928], ["N", 0.6667, 0.3333, 0.1928], ["N", 0.8333, 0.6667, 0.1928], ["N", 0.8333, 0.1667, 0.1928], ["Ga", 0.0, 0.5, 0.2376], ["Ga", 0.1667, 0.8333, 0.2376], ["Ga", 0.0, 0.0, 0.2376], ["Ga", 0.1667, 0.3333, 0.2376], ["Ga", 0.3333, 0.6667, 0.2376], ["Ga", 0.3333, 0.1667, 0.2376], ["Ga", 0.5, 0.5, 0.2376], ["Ga", 0.6667, 0.8333, 0.2376], ["Ga", 0.5, 0.0, 0.2376], ["Ga", 0.6667, 0.3333, 0.2376], ["Ga", 0.8333, 0.6667, 0.2376], ["Ga", 0.8333, 0.1667, 0.2376], ["N", 0.1667, 0.6667, 0.2522], ["N", 0.3333, 1.0, 0.2522], ["N", 0.1667, 0.1667, 0.2522], ["N", 0.3333, 0.5, 0.2522], ["N", 0.5, 0.8333, 0.2522], ["N", 0.5, 0.3333, 0.2522], ["N", 0.6667, 0.6667, 0.2522], ["N", 0.8333, 1.0, 0.2522], ["N", 0.6667, 0.1667, 0.2522], ["N", 0.8333, 0.5, 0.2522], ["N", 0.0, 0.8333, 0.2522], ["N", 1.0, 0.3333, 0.2522], ["H", 0.3333, 1.0, 0.2755], ["H", 0.1667, 0.1667, 0.2755], ["H", 0.3333, 0.5, 0.2755], ["H", 0.5, 0.8333, 0.2755], ["H", 0.6667, 0.6667, 0.2755], ["H", 0.6667, 0.1667, 0.2755], ["H", 0.8333, 0.5, 0.2755], ["H", 0.0, 0.8333, 0.2755], ["H", 1.0, 0.3333, 0.2755], ["O", 0.4429, 0.1939, 0.8454], ["Al", 0.6681, 0.9997, 0.7002], ["O", 0.9247, 0.5551, 0.7393], ["Al", 0.9992, 0.2869, 0.7731], ["O", 0.8936, 0.6989, 0.789], ["O", 0.1647, 0.3061, 0.6833], ["O", 0.9856, 0.4355, 0.8836], ["O", 0.4361, 0.7527, 0.7427], ["O", 0.9304, 0.1188, 0.7558], ["O", 0.7688, 0.2494, 0.9038], ["O", 0.3723, 0.701, 0.6796], ["O", 0.5426, 0.5061, 0.9575], ["O", 0.3637, 0.4878, 0.7362], ["O", 0.8869, 0.8768, 0.9097], ["Hf", 0.9113, 0.2215, 0.8764], ["O", 0.9824, 0.1613, 0.9138], ["O", 0.2457, 0.9445, 0.8506], ["Hf", 0.3401, 0.3315, 0.7078], ["O", 0.1401, 0.9268, 0.7898], ["Al", 0.022, 0.7116, 0.7648], ["O", 0.7058, 0.8296, 0.9582], ["O", 0.3588, 0.679, 0.8014], ["O", 0.4753, 0.8875, 0.9035], ["O", 0.3053, 0.6537, 0.9598], ["O", 0.5685, 0.6555, 0.7764], ["Hf", 0.8645, 0.4607, 0.9136], ["Al", 0.5417, 0.245, 0.7631], ["O", 0.4278, 0.2332, 0.7312], ["O", 0.0523, 0.8448, 0.7351], ["Hf", 0.5009, 0.9313, 0.7733], ["O", 0.976, 0.9866, 0.6874], ["O", 0.5945, 0.1361, 0.7825], ["Al", 0.5196, 0.1918, 0.7], ["O", 0.1652, 0.1251, 0.8229], ["O", 0.2102, 0.4231, 0.9065], ["O", 0.3647, 0.9179, 0.8057], ["Hf", 0.0035, 0.1676, 0.7115], ["O", 0.1994, 0.6362, 0.9093], ["O", 0.7221, 0.3937, 0.8465], ["Al", 0.1776, 0.5265, 0.8746], ["O", 0.3866, 0.4167, 0.8327], ["O", 0.6481, 0.8385, 0.6865], ["O", 0.4747, 0.9651, 0.9601], ["O", 0.6238, 0.8277, 0.8504], ["O", 0.3649, 0.1824, 0.6797], ["O", 0.6422, 0.3405, 0.6774], ["Hf", 0.2659, 0.5678, 0.7629], ["Al", 0.3099, 0.0559, 0.8174], ["Al", 0.2047, 0.3042, 0.8257], ["O", 0.6415, 0.5854, 0.8331], ["O", 0.1957, 0.8377, 0.6814], ["Al", 0.9151, 0.832, 0.7112], ["O", 0.6576, 0.9347, 0.7951], ["O", 0.1474, 0.0845, 0.8932], ["O", 0.1439, 0.6667, 0.7805], ["O", 0.8988, 0.3374, 0.7925], ["O", 0.0018, 0.9937, 0.9578], ["O", 0.6606, 0.2786, 0.7293], ["Al", 0.0208, 0.4934, 0.7188], ["O", 0.3679, 0.9643, 0.7392], ["Hf", 0.1901, 0.2501, 0.9235], ["O", 0.5903, 0.6773, 0.9053], ["Hf", 0.6952, 0.5826, 0.7887], ["Hf", 0.3209, 0.8068, 0.7065], ["O", 0.1634, 0.3553, 0.9601], ["Hf", 0.7587, 0.4793, 0.7109], ["O", 0.526, 0.0289, 0.6856], ["O", 0.3903, 0.3041, 0.8968], ["O", 0.8297, 0.1386, 0.6853], ["O", 0.4945, 0.5058, 0.6856], ["O", 0.0409, 0.3595, 0.7348], ["O", 0.1461, 0.6692, 0.8486], ["Hf", 0.6302, 0.0784, 0.9278], ["Al", 0.9789, 0.9686, 0.8774], ["O", 0.9973, 0.4835, 0.952], ["Hf", 0.4803, 0.636, 0.8303], ["Al", 0.5864, 0.8205, 0.8904], ["Hf", 0.5197, 0.3269, 0.9342], ["O", 0.8364, 0.6785, 0.6866], ["O", 0.1873, 0.6244, 0.7255], ["Al", 0.1721, 0.5045, 0.9387], ["O", 0.7574, 0.1377, 0.8409], ["O", 0.4824, 0.1357, 0.914], ["Al", 0.0218, 0.9448, 0.8153], ["O", 0.3711, 0.1571, 0.7831], ["O", 0.1014, 0.3406, 0.8514], ["Hf", 0.5566, 0.4033, 0.8593], ["O", 0.7887, 0.1026, 0.9586], ["O", 0.7851, 0.8294, 0.7368], ["O", 0.1585, 0.8224, 0.9608], ["O", 0.645, 0.3851, 0.7874], ["Hf", 0.3279, 0.088, 0.884], ["O", 0.3564, 0.6211, 0.8619], ["O", 0.8288, 0.6676, 0.9545], ["Hf", 0.5665, 0.6681, 0.727], ["Al", 0.7603, 0.9739, 0.8302], ["Hf", 0.3105, 0.812, 0.9318], ["Al", 0.0992, 0.7807, 0.8688], ["Hf", 0.728, 0.2718, 0.8147], ["O", 0.9405, 0.4713, 0.6837], ["Al", 0.8509, 0.9959, 0.9359], ["O", 0.8698, 0.9386, 0.8014], ["O", 0.1975, 0.8832, 0.9049], ["O", 0.6661, 0.9888, 0.7393], ["Hf", 0.0069, 0.8177, 0.9332], ["O", 0.1688, 0.1614, 0.7305], ["O", 0.6681, 0.4481, 0.9027], ["Al", 0.6645, 0.6702, 0.9392], ["O", 0.3243, 0.2133, 0.9559], ["O", 0.9632, 0.669, 0.8994], ["O", 0.9906, 0.8509, 0.8513], ["O", 0.7262, 0.9855, 0.9057], ["Al", 0.7844, 0.9505, 0.766], ["O", 0.9092, 0.047, 0.8557], ["O", 0.1713, 0.3733, 0.7885], ["Al", 0.2417, 0.7405, 0.8151], ["O", 0.6558, 0.5453, 0.7368], ["O", 0.6702, 0.3072, 0.9566], ["Hf", 0.2346, 0.0361, 0.7506]]}, "structure_after_r2scan": {"lattice_angstrom": [[9.567, 5.524, 0.0], [-9.567, 5.524, 0.0], [0.0, 0.0, 43.73]], "sites_fractional": [["Ga", 0.993, 0.4968, 0.6427], ["Ga", 0.1688, 0.8327, 0.6408], ["Ga", 0.0007, 0.9983, 0.6427], ["Ga", 0.167, 0.3317, 0.6419], ["Ga", 0.336, 0.6698, 0.6408], ["Ga", 0.3353, 0.1667, 0.6401], ["Ga", 0.4999, 0.4992, 0.6422], ["Ga", 0.6632, 0.83, 0.6427], ["Ga", 0.5021, 0.0025, 0.6408], ["Ga", 0.6647, 0.3366, 0.6373], ["Ga", 0.8364, 0.67, 0.6426], ["Ga", 0.8346, 0.1652, 0.6424], ["N", 0.1628, 0.6612, 0.6273], ["N", 0.3364, 0.0003, 0.6262], ["N", 0.1654, 0.1645, 0.6273], ["N", 0.3321, 0.4996, 0.6275], ["N", 0.5036, 0.838, 0.626], ["N", 0.4968, 0.3353, 0.6246], ["N", 0.6677, 0.6669, 0.6281], ["N", 0.8332, 0.9976, 0.6279], ["N", 0.6706, 0.1687, 0.6269], ["N", 0.8338, 0.5047, 0.6262], ["N", 0.0017, 0.8344, 0.6273], ["N", 0.9997, 0.3321, 0.6283], ["Ga", 0.1659, 0.6655, 0.5826], ["Ga", 0.3341, 0.0001, 0.5819], ["Ga", 0.1662, 0.1661, 0.5825], ["Ga", 0.3332, 0.4998, 0.5827], ["Ga", 0.501, 0.8343, 0.582], ["Ga", 0.4989, 0.334, 0.5812], ["Ga", 0.6669, 0.6667, 0.5829], ["Ga", 0.8332, 0.9993, 0.5829], ["Ga", 0.6674, 0.1662, 0.582], ["Ga", 0.8344, 0.5018, 0.5819], ["Ga", 1.0, 0.8336, 0.5825], ["Ga", 0.0, 0.3333, 0.5828], ["N", 0.0, 0.5, 0.5676], ["N", 0.1667, 0.8333, 0.5676], ["N", 0.0, 0.0, 0.5676], ["N", 0.1667, 0.3333, 0.5676], ["N", 0.3333, 0.6667, 0.5676], ["N", 0.3333, 0.1667, 0.5676], ["N", 0.5, 0.5, 0.5676], ["N", 0.6667, 0.8333, 0.5676], ["N", 0.5, 0.0, 0.5676], ["N", 0.6667, 0.3333, 0.5676], ["N", 0.8333, 0.6667, 0.5676], ["N", 0.8333, 0.1667, 0.5676], ["Ga", 0.0, 0.5, 0.5228], ["Ga", 0.1667, 0.8333, 0.5228], ["Ga", 0.0, 0.0, 0.5228], ["Ga", 0.1667, 0.3333, 0.5228], ["Ga", 0.3333, 0.6667, 0.5228], ["Ga", 0.3333, 0.1667, 0.5228], ["Ga", 0.5, 0.5, 0.5228], ["Ga", 0.6667, 0.8333, 0.5228], ["Ga", 0.5, 0.0, 0.5228], ["Ga", 0.6667, 0.3333, 0.5228], ["Ga", 0.8333, 0.6667, 0.5228], ["Ga", 0.8333, 0.1667, 0.5228], ["N", 0.1667, 0.6667, 0.5082], ["N", 0.3333, 1.0, 0.5082], ["N", 0.1667, 0.1667, 0.5082], ["N", 0.3333, 0.5, 0.5082], ["N", 0.5, 0.8333, 0.5082], ["N", 0.5, 0.3333, 0.5082], ["N", 0.6667, 0.6667, 0.5082], ["N", 0.8333, 1.0, 0.5082], ["N", 0.6667, 0.1667, 0.5082], ["N", 0.8333, 0.5, 0.5082], ["N", 0.0, 0.8333, 0.5082], ["N", 1.0, 0.3333, 0.5082], ["Ga", 0.1667, 0.6667, 0.4634], ["Ga", 0.3333, 1.0, 0.4634], ["Ga", 0.1667, 0.1667, 0.4634], ["Ga", 0.3333, 0.5, 0.4634], ["Ga", 0.5, 0.8333, 0.4634], ["Ga", 0.5, 0.3333, 0.4634], ["Ga", 0.6667, 0.6667, 0.4634], ["Ga", 0.8333, 1.0, 0.4634], ["Ga", 0.6667, 0.1667, 0.4634], ["Ga", 0.8333, 0.5, 0.4634], ["Ga", 0.0, 0.8333, 0.4634], ["Ga", 1.0, 0.3333, 0.4634], ["N", 0.0, 0.5, 0.4488], ["N", 0.1667, 0.8333, 0.4488], ["N", 0.0, 0.0, 0.4488], ["N", 0.1667, 0.3333, 0.4488], ["N", 0.3333, 0.6667, 0.4488], ["N", 0.3333, 0.1667, 0.4488], ["N", 0.5, 0.5, 0.4488], ["N", 0.6667, 0.8333, 0.4488], ["N", 0.5, 0.0, 0.4488], ["N", 0.6667, 0.3333, 0.4488], ["N", 0.8333, 0.6667, 0.4488], ["N", 0.8333, 0.1667, 0.4488], ["Ga", 0.0, 0.5, 0.404], ["Ga", 0.1667, 0.8333, 0.404], ["Ga", 0.0, 0.0, 0.404], ["Ga", 0.1667, 0.3333, 0.404], ["Ga", 0.3333, 0.6667, 0.404], ["Ga", 0.3333, 0.1667, 0.404], ["Ga", 0.5, 0.5, 0.404], ["Ga", 0.6667, 0.8333, 0.404], ["Ga", 0.5, 0.0, 0.404], ["Ga", 0.6667, 0.3333, 0.404], ["Ga", 0.8333, 0.6667, 0.404], ["Ga", 0.8333, 0.1667, 0.404], ["N", 0.1667, 0.6667, 0.3894], ["N", 0.3333, 1.0, 0.3894], ["N", 0.1667, 0.1667, 0.3894], ["N", 0.3333, 0.5, 0.3894], ["N", 0.5, 0.8333, 0.3894], ["N", 0.5, 0.3333, 0.3894], ["N", 0.6667, 0.6667, 0.3894], ["N", 0.8333, 1.0, 0.3894], ["N", 0.6667, 0.1667, 0.3894], ["N", 0.8333, 0.5, 0.3894], ["N", 0.0, 0.8333, 0.3894], ["N", 1.0, 0.3333, 0.3894], ["H", 0.3333, 1.0, 0.3661], ["H", 0.1667, 0.1667, 0.3661], ["H", 0.3333, 0.5, 0.3661], ["H", 0.5, 0.8333, 0.3661], ["H", 0.6667, 0.6667, 0.3661], ["H", 0.6667, 0.1667, 0.3661], ["H", 0.8333, 0.5, 0.3661], ["H", 0.0, 0.8333, 0.3661], ["H", 1.0, 0.3333, 0.3661], ["Ga", 0.9979, 0.4976, 0.9968], ["Ga", 0.1662, 0.8321, 0.0031], ["Ga", 0.0006, 0.0011, 0.0006], ["Ga", 0.1654, 0.3352, 0.0017], ["Ga", 0.3339, 0.6661, 0.0017], ["Ga", 0.3295, 0.1717, 0.9984], ["Ga", 0.5042, 0.5018, 0.9997], ["Ga", 0.6719, 0.8365, 0.9997], ["Ga", 0.497, 0.9979, 0.0018], ["Ga", 0.6686, 0.3298, 0.9997], ["Ga", 0.8324, 0.6668, 0.9988], ["Ga", 0.8292, 0.1611, 0.9996], ["N", 0.1631, 0.6619, 0.0152], ["N", 0.3317, 0.0051, 0.0147], ["N", 0.1657, 0.1683, 0.0151], ["N", 0.3375, 0.5003, 0.0149], ["N", 0.5025, 0.8323, 0.0149], ["N", 0.5016, 0.333, 0.0138], ["N", 0.6687, 0.6676, 0.0147], ["N", 0.8354, 0.0003, 0.0157], ["N", 0.6653, 0.1645, 0.0152], ["N", 0.8342, 0.5006, 0.0128], ["N", 0.9973, 0.8318, 0.0148], ["N", 0.9946, 0.3321, 0.014], ["Ga", 0.1653, 0.6649, 0.0594], ["Ga", 0.3335, 0.0018, 0.0593], ["Ga", 0.1667, 0.1667, 0.0594], ["Ga", 0.3346, 0.5002, 0.0594], ["Ga", 0.501, 0.8331, 0.0594], ["Ga", 0.5001, 0.3331, 0.0587], ["Ga", 0.6672, 0.667, 0.0591], ["Ga", 0.8336, 0.0002, 0.0595], ["Ga", 0.667, 0.1667, 0.0594], ["Ga", 0.8342, 0.5005, 0.0584], ["Ga", 0.9987, 0.833, 0.0594], ["Ga", 0.9985, 0.3333, 0.0588], ["N", 0.0, 0.5, 0.074], ["N", 0.1667, 0.8333, 0.074], ["N", 0.0, 0.0, 0.074], ["N", 0.1667, 0.3333, 0.074], ["N", 0.3333, 0.6667, 0.074], ["N", 0.3333, 0.1667, 0.074], ["N", 0.5, 0.5, 0.074], ["N", 0.6667, 0.8333, 0.074], ["N", 0.5, 0.0, 0.074], ["N", 0.6667, 0.3333, 0.074], ["N", 0.8333, 0.6667, 0.074], ["N", 0.8333, 0.1667, 0.074], ["Ga", 0.0, 0.5, 0.1188], ["Ga", 0.1667, 0.8333, 0.1188], ["Ga", 0.0, 0.0, 0.1188], ["Ga", 0.1667, 0.3333, 0.1188], ["Ga", 0.3333, 0.6667, 0.1188], ["Ga", 0.3333, 0.1667, 0.1188], ["Ga", 0.5, 0.5, 0.1188], ["Ga", 0.6667, 0.8333, 0.1188], ["Ga", 0.5, 0.0, 0.1188], ["Ga", 0.6667, 0.3333, 0.1188], ["Ga", 0.8333, 0.6667, 0.1188], ["Ga", 0.8333, 0.1667, 0.1188], ["N", 0.1667, 0.6667, 0.1334], ["N", 0.3333, 1.0, 0.1334], ["N", 0.1667, 0.1667, 0.1334], ["N", 0.3333, 0.5, 0.1334], ["N", 0.5, 0.8333, 0.1334], ["N", 0.5, 0.3333, 0.1334], ["N", 0.6667, 0.6667, 0.1334], ["N", 0.8333, 1.0, 0.1334], ["N", 0.6667, 0.1667, 0.1334], ["N", 0.8333, 0.5, 0.1334], ["N", 0.0, 0.8333, 0.1334], ["N", 1.0, 0.3333, 0.1334], ["Ga", 0.1667, 0.6667, 0.1782], ["Ga", 0.3333, 1.0, 0.1782], ["Ga", 0.1667, 0.1667, 0.1782], ["Ga", 0.3333, 0.5, 0.1782], ["Ga", 0.5, 0.8333, 0.1782], ["Ga", 0.5, 0.3333, 0.1782], ["Ga", 0.6667, 0.6667, 0.1782], ["Ga", 0.8333, 1.0, 0.1782], ["Ga", 0.6667, 0.1667, 0.1782], ["Ga", 0.8333, 0.5, 0.1782], ["Ga", 0.0, 0.8333, 0.1782], ["Ga", 1.0, 0.3333, 0.1782], ["N", 0.0, 0.5, 0.1928], ["N", 0.1667, 0.8333, 0.1928], ["N", 0.0, 0.0, 0.1928], ["N", 0.1667, 0.3333, 0.1928], ["N", 0.3333, 0.6667, 0.1928], ["N", 0.3333, 0.1667, 0.1928], ["N", 0.5, 0.5, 0.1928], ["N", 0.6667, 0.8333, 0.1928], ["N", 0.5, 0.0, 0.1928], ["N", 0.6667, 0.3333, 0.1928], ["N", 0.8333, 0.6667, 0.1928], ["N", 0.8333, 0.1667, 0.1928], ["Ga", 0.0, 0.5, 0.2376], ["Ga", 0.1667, 0.8333, 0.2376], ["Ga", 0.0, 0.0, 0.2376], ["Ga", 0.1667, 0.3333, 0.2376], ["Ga", 0.3333, 0.6667, 0.2376], ["Ga", 0.3333, 0.1667, 0.2376], ["Ga", 0.5, 0.5, 0.2376], ["Ga", 0.6667, 0.8333, 0.2376], ["Ga", 0.5, 0.0, 0.2376], ["Ga", 0.6667, 0.3333, 0.2376], ["Ga", 0.8333, 0.6667, 0.2376], ["Ga", 0.8333, 0.1667, 0.2376], ["N", 0.1667, 0.6667, 0.2522], ["N", 0.3333, 1.0, 0.2522], ["N", 0.1667, 0.1667, 0.2522], ["N", 0.3333, 0.5, 0.2522], ["N", 0.5, 0.8333, 0.2522], ["N", 0.5, 0.3333, 0.2522], ["N", 0.6667, 0.6667, 0.2522], ["N", 0.8333, 1.0, 0.2522], ["N", 0.6667, 0.1667, 0.2522], ["N", 0.8333, 0.5, 0.2522], ["N", 0.0, 0.8333, 0.2522], ["N", 1.0, 0.3333, 0.2522], ["H", 0.3333, 1.0, 0.2755], ["H", 0.1667, 0.1667, 0.2755], ["H", 0.3333, 0.5, 0.2755], ["H", 0.5, 0.8333, 0.2755], ["H", 0.6667, 0.6667, 0.2755], ["H", 0.6667, 0.1667, 0.2755], ["H", 0.8333, 0.5, 0.2755], ["H", 0.0, 0.8333, 0.2755], ["H", 1.0, 0.3333, 0.2755], ["O", 0.4466, 0.2016, 0.8459], ["Al", 0.6661, 0.9966, 0.6994], ["O", 0.9195, 0.5455, 0.7393], ["Al", 0.9963, 0.2827, 0.7738], ["O", 0.9012, 0.6935, 0.7893], ["O", 0.1606, 0.3029, 0.6849], ["O", 0.9865, 0.4441, 0.8846], ["O", 0.4212, 0.7521, 0.7449], ["O", 0.9184, 0.1147, 0.7571], ["O", 0.7715, 0.2584, 0.905], ["O", 0.3721, 0.7142, 0.6807], ["O", 0.549, 0.5148, 0.9576], ["O", 0.3813, 0.5035, 0.7383], ["O", 0.8842, 0.8809, 0.9106], ["Hf", 0.9138, 0.2315, 0.8774], ["O", 0.9841, 0.1672, 0.9144], ["O", 0.2531, 0.9505, 0.851], ["Hf", 0.3411, 0.3411, 0.7093], ["O", 0.1467, 0.9425, 0.7918], ["Al", 0.0212, 0.6989, 0.7637], ["O", 0.7088, 0.8341, 0.9585], ["O", 0.3552, 0.6633, 0.8026], ["O", 0.4777, 0.895, 0.9042], ["O", 0.3082, 0.6597, 0.9602], ["O", 0.628, 0.7263, 0.773], ["Hf", 0.867, 0.4707, 0.9143], ["Al", 0.5448, 0.2555, 0.7637], ["O", 0.4306, 0.2469, 0.7326], ["O", 0.0684, 0.8397, 0.7358], ["Hf", 0.509, 0.9425, 0.7734], ["O", 0.9935, 0.9888, 0.686], ["O", 0.5996, 0.1466, 0.7823], ["Al", 0.5167, 0.1935, 0.7012], ["O", 0.1706, 0.1362, 0.826], ["O", 0.2095, 0.4292, 0.907], ["O", 0.3677, 0.9145, 0.8054], ["Hf", 0.9986, 0.1517, 0.7134], ["O", 0.1977, 0.6425, 0.9103], ["O", 0.7255, 0.4021, 0.8466], ["Al", 0.1766, 0.5341, 0.8755], ["O", 0.3865, 0.4257, 0.8351], ["O", 0.6497, 0.8371, 0.6852], ["O", 0.4765, 0.9731, 0.9606], ["O", 0.6261, 0.8396, 0.851], ["O", 0.362, 0.1814, 0.6814], ["O", 0.6396, 0.3423, 0.678], ["Hf", 0.2586, 0.5623, 0.7624], ["Al", 0.3136, 0.062, 0.8181], ["Al", 0.2058, 0.3127, 0.8269], ["O", 0.641, 0.5933, 0.8318], ["O", 0.1879, 0.839, 0.6817], ["Al", 0.9383, 0.8349, 0.7096], ["O", 0.6703, 0.9607, 0.7958], ["O", 0.1466, 0.0837, 0.8958], ["O", 0.1479, 0.6675, 0.7806], ["O", 0.9037, 0.3449, 0.7926], ["O", 0.0039, 0.0011, 0.9583], ["O", 0.6594, 0.2817, 0.7299], ["Al", 0.0136, 0.4812, 0.7183], ["O", 0.3796, 0.9796, 0.7384], ["Hf", 0.1925, 0.2576, 0.924], ["O", 0.5936, 0.6852, 0.9049], ["Hf", 0.7046, 0.5997, 0.788], ["Hf", 0.3086, 0.8067, 0.7083], ["O", 0.1661, 0.3616, 0.9607], ["Hf", 0.7538, 0.4827, 0.7113], ["O", 0.5294, 0.0327, 0.6856], ["O", 0.3902, 0.3094, 0.8973], ["O", 0.8306, 0.1338, 0.6859], ["O", 0.4887, 0.4978, 0.6842], ["O", 0.0453, 0.357, 0.7358], ["O", 0.1486, 0.6736, 0.8488], ["Hf", 0.6323, 0.0867, 0.9284], ["Al", 0.979, 0.9758, 0.8787], ["O", 0.9988, 0.4887, 0.9529], ["Hf", 0.4785, 0.6433, 0.834], ["Al", 0.5895, 0.8302, 0.8911], ["Hf", 0.5218, 0.3342, 0.9344], ["O", 0.8474, 0.6796, 0.686], ["O", 0.1774, 0.6187, 0.725], ["Al", 0.1731, 0.5107, 0.9392], ["O", 0.7623, 0.1502, 0.8421], ["O", 0.4837, 0.1426, 0.9144], ["Al", 0.03, 0.9595, 0.8175], ["O", 0.3773, 0.1627, 0.7842], ["O", 0.1037, 0.3516, 0.8523], ["Hf", 0.5608, 0.4114, 0.859], ["O", 0.7899, 0.1077, 0.9593], ["O", 0.8211, 0.8546, 0.7337], ["O", 0.1599, 0.8284, 0.9613], ["O", 0.6476, 0.3987, 0.7873], ["Hf", 0.3302, 0.0952, 0.8843], ["O", 0.3591, 0.6347, 0.8652], ["O", 0.8352, 0.6746, 0.9544], ["Hf", 0.5807, 0.7013, 0.7277], ["Al", 0.7646, 0.9854, 0.8309], ["Hf", 0.3131, 0.8186, 0.9323], ["Al", 0.1044, 0.788, 0.869], ["Hf", 0.7331, 0.2813, 0.8147], ["O", 0.9365, 0.4635, 0.6833], ["Al", 0.8525, 0.0025, 0.9365], ["O", 0.8719, 0.9372, 0.8035], ["O", 0.2028, 0.8899, 0.9051], ["O", 0.6555, 0.954, 0.7377], ["Hf", 0.0139, 0.8294, 0.9329], ["O", 0.1676, 0.1609, 0.7329], ["O", 0.6701, 0.4562, 0.903], ["Al", 0.6721, 0.6782, 0.9384], ["O", 0.3277, 0.2216, 0.9568], ["O", 0.9675, 0.678, 0.8997], ["O", 0.9974, 0.8616, 0.8529], ["O", 0.7283, 0.9935, 0.9066], ["Al", 0.7821, 0.9329, 0.7677], ["O", 0.9125, 0.0559, 0.8565], ["O", 0.169, 0.3685, 0.7892], ["Al", 0.2454, 0.7383, 0.8151], ["O", 0.6614, 0.5635, 0.7365], ["O", 0.6697, 0.3119, 0.9572], ["Hf", 0.2393, 0.0415, 0.7522]]}, "definitions": "The barrier for holes is the channel's valence edge less the insulator's, and that for electrons is the insulator's conduction edge less the channel's. By our own rule, the glass's valence edge passes over one filled level for every 20 anions, which in oxides usually puts it 0.2 to 0.7 eV under the highest, and with nitrogen can put it further. Its conduction edge passes over up to as many empty levels that are spread over fewer than ten atoms.", "run_times": ["r²SCAN and HSE06 on the channel's crystal (4 atoms): 11 s on 16 vCPUs (Intel Xeon).", "melt, quench and vibrations of the glass with PET-MAD, 6 runs (110 atoms): 1,183 to 3,055 s each on 4 vCPUs (AMD EPYC, Intel Xeon).", "r²SCAN relaxation of the glass in the DFT code, 6 runs (110 atoms): 103 to 421 s each on 16 vCPUs (AMD EPYC, Intel Xeon).", "levels of the glass in the DFT code, once with HSE06 and twice with dielectric-dependent PBE0, 6 runs (110 atoms): 289 to 497 s each on 16 vCPUs (AMD EPYC).", "melt and quench of the insulator on the channel with PET-MAD, 10 runs (287 atoms): 749 to 2,307 s each on 16 vCPUs (AMD EPYC, Intel Xeon).", "r²SCAN relaxation of the stack in the DFT code, 10 runs (377 atoms): 410 to 819 s each on 16 vCPUs (AMD EPYC, Intel Xeon)."]}